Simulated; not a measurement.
{"formula": "Y2Pd3PtIn2", "space_group": "P3m1", "property": "electric field gradients and quadrupole couplings", "method": {"name": "r²SCAN", "program": "our DFT code", "known_error": "These runs use's own PAW data, which differ from the ground state's."}, "notes": ["The gradients are for atoms at rest. Vzz is the tensor's principal value of largest size. A coupling is the size of eQVzz/h, for the isotope's tabulated quadrupole moment Q (Stone, IAEA, INDC(NDS)-0833, 2021). A site's number counts its element's sites in the structure's order.", "Spin–orbit coupling is left out, which can move the gradients at and beside Pt and In. In our tests it moved some heavy elements' by next to nothing, and Bi's in Bi₂Se₃ by over half.", "We haven't compared a gradient at Pt with measurement, so the known error doesn't cover it."], "structure": {"cell": {"a": 4.568, "c": 8.943}, "sites": [["Y", "1a", 0, 0, 0], ["Y", "1b", "1/3", "2/3", 0.4939], ["Pd", "1a", 0, 0, 0.3358], ["Pd", "1a", 0, 0, 0.6612], ["Pd", "1b", "1/3", "2/3", 0.8297], ["Pt", "1b", "1/3", "2/3", 0.1578], ["In", "1c", "2/3", "1/3", 0.2447], ["In", "1c", "2/3", "1/3", 0.7445]], "relaxed_in": "r²SCAN", "starting_structure": "a calculated one from the Open Quantum Materials Database"}, "values": {"sites": {"Y1": {"Vzz_1e21_V_per_m2": -3.57, "asymmetry": 0.0}, "Y2": {"Vzz_1e21_V_per_m2": -5.39, "asymmetry": 0.0}, "Pd1": {"Vzz_1e21_V_per_m2": -3.01, "asymmetry": 0.0, "isotope": "105Pd", "quadrupole_coupling_size_MHz": 48.0, "highest_NQR_line_MHz": 14.4}, "Pd2": {"Vzz_1e21_V_per_m2": -2.36, "asymmetry": 0.0, "isotope": "105Pd", "quadrupole_coupling_size_MHz": 37.6, "highest_NQR_line_MHz": 11.3}, "Pd3": {"Vzz_1e21_V_per_m2": -2.93, "asymmetry": 0.0, "isotope": "105Pd", "quadrupole_coupling_size_MHz": 46.8, "highest_NQR_line_MHz": 14.0}, "Pt": {"Vzz_1e21_V_per_m2": -3.55, "asymmetry": 0.0, "Vzz_axis": "along c (along its bonds to Pd and Y)"}, "In1": {"Vzz_1e21_V_per_m2": 16.7, "asymmetry": 0.0, "isotope": "115In", "quadrupole_coupling_size_MHz": 312, "highest_NQR_line_MHz": 52.0}, "In2": {"Vzz_1e21_V_per_m2": 18.6, "asymmetry": 0.0, "isotope": "115In", "quadrupole_coupling_size_MHz": 347, "highest_NQR_line_MHz": 57.9}}}, "ground_state": {"method": "r²SCAN", "program": "our DFT code", "energy_above_hull_meV_per_atom": 4, "magnetic_order": "none"}, "notes_on_the_results": {"notes": ["By Löwdin's projections in our DFT code, Pt's d orbitals hold 9.09 electrons, and dxy + dx²−y² − (dxz + dyz)/2 − dz² is −0.06, with z along the axis of Vzz. These counts move charge from anions to cations, so they compare only between sites with like neighbours, and to about 0.03 electron. A positive imbalance makes Vzz more positive, but uneven p orbitals, which aren't counted, often outweigh it.", "The gradient at Pd1, Pd2, Pd3 and Pt is what is left of large parts that cancel. In our repeats of gradients over 0.3 × 10²¹ V/m² that passed our other checks, our DFT code's and VASP's sizes differed by over a quarter at 3 of 36 sites of Pd.", "At Y1, Y2, Pd1, Pd2, Pd3, In1 and In2, a coarser mesh of k-points may change the gradient by up to a quarter, or by 0.04 × 10²¹ V/m² where it is small."]}, "run_times": {"this_property": ["Our DFT code, r²SCAN single point with electric field gradients (8 atoms, 2,916 k-points): 3.3 min on 4 vCPUs (Intel Xeon).", "Our DFT code, r²SCAN single point with electric field gradients on a coarser k-mesh as a check (8 atoms, 1,344 k-points): 79 s on 4 vCPUs (Intel Xeon).", "Our DFT code, r²SCAN single point (8 atoms, 726 k-points): 42 s on 4 vCPUs (AMD EPYC).", "Together these used 21 vCPU-minutes."]}}